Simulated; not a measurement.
{"film": "amorphous In–Sn–Zn oxide (In:Sn:Zn = 4:1:1)", "defect": "one added H", "series": "Added H atoms in amorphous In–Sn–Zn oxide (In:Sn:Zn = 4:1:1), from site to site", "method": "Plane-wave PAW DFT in our DFT code, at the one k-point (¼, ¼, ¼) and at the film's own fixed lattice. r²SCAN found the structures, with the middle of a smooth cutoff at 330 eV in the searches and then at 540 eV. HSE06, DD-PBE0 and HISS are single points at those structures, at 510 eV. DD-PBE0 has 1/ε∞ = 0.248 of exact exchange, by the film's calculated ε∞, and HISS is a double range-separated hybrid. An even number of electrons was relaxed without spin, and then tested for a lower magnetic state in r²SCAN, but in the hybrids only at saddles with a narrow gap. \"HSE06, relaxed\" is no single point, but has each structure converged again in HSE06. At each charge DFT relaxed starting structures about the site, and for a full shell that stayed there a learned potential proposed more. The lowest form at the site was taken, which needn't be the lowest in the cell. Where hops were searched, it then settled, step by step, into any lower minimum that it reaches with its electrons kept, either over less than 0.2 eV or, if that minimum is no hop away, by a way no higher than its lowest hop. Values are for the settled form unless they say otherwise. H was searched throughout one sphere, of radius 3.5 Å about an O, so its forms lie at different places. At +1 it's a hydroxyl. At −1 it was searched as H⁻ on metal, and separately as a hydroxyl beside two electrons that metals trap within 4.2 Å of the H, and a level takes the lower of those in each method unless it says otherwise. That second search mostly began by drawing two metals together as the O between them made way, or by making room for a lone pair on any Sn, Sb or Ge. It had no learned potential, hops or settling, so how fast its form arises is unknown, and charge 0 wasn't started from it. A formation energy has the Fermi level at the conduction edge, counts O from ½O₂ and H from ½H₂ at rest, and has Kumagai and Oba's correction for a charge's images. A level (q/q′) is the Fermi level at which those charges tie. Levels are counted from the same method's conduction edge in the perfect cell, with its atoms at rest, so a negative one is in the gap and a positive one in the band. That edge is at Γ, from a 2×2×2 mesh. Electrons that spread over more than a quarter of the atoms are the band's, and give no value. Atoms' shares and charges, lengths and harmonic wavenumbers are r²SCAN's. A free energy adds the ideal gas and three modes for each atom that comes or goes, and no other change in the film's vibrations or edges. To see whether the glass itself had relaxed, each full shell's form was undone, with any missing O put back in the best of up to 25 holes. A form one hop away wasn't, and may include such a gain. It's the end of one of the lowest few hops, and others may end lower. A metal counts as bonded to O and to H within 2.65 and 2.45 Å for In, 2.6 and 2.35 Å for Sn and 2.5 and 2.25 Å for Zn. A bond to O is broken or made if it passes that by 0.15 Å on both sides. Coordinates are in Å from the O, the vacant site, the H or the middle of two H.", "film's_making": "The film is modelled by 6 cubic and periodic cells of 150 atoms, with no surface and no hydrogen of their own. They're fully oxidised (In at +3, Sn at +4, Zn at +2), so no cation dopes them, and they have no carriers. A learned potential cooled each from a melt, at 30 K/ps from 1,900 to 700 K, at no pressure. Its cations began mixed at random, and cells so small can't show whether they would separate. r²SCAN relaxed the cells to zero pressure, though a cube keeps a shear stress, mostly of 1 to 2 GPa, and aged them: it put a vacancy (neutral, and +2) or a proton at each O, or a hydride beside each metal atom, relaxed, undid that and relaxed again, and kept forms that were over 0.04 eV lower with no O–O or metal–metal bond. A wider search can still find lower ones. A sputtered or ALD film isn't made so, and its structure may differ.", "known_errors": "A random sample of defects was repeated, across some tens of amorphous oxides of In or Sn with various other cations. At the same structures, 34 r²SCAN levels differed in VASP by 0.03 eV, and 70 formation energies by 0.05 (root mean squares; 2 and 4% of the gap). From each method's conduction edge, 136 levels lay on average 0.53 eV higher in r²SCAN than in the RPA with G₀W₀'s edge, and 0.38 higher in HSE06 (20 and 14% of G₀W₀'s gap). DD-PBE0's and HISS's differed from the RPA's by 2 and 4% of it (root mean squares), though their gaps are 19 and 23% wider. None of those was a one-electron level, or that of a hydroxyl's own search. At 16 sites in ten oxides with other cations than In, Ga and Zn, about 50% more starts were added to r²SCAN's search for a hydroxyl at −1. Fourteen kept their energy within 0.05 eV. One came out 0.09 eV higher, and one 0.74 lower, which lowers its level by about a third of r²SCAN's gap. The following tests are of the same methods in amorphous In–Ga–Zn oxides. At 34 sites r²SCAN's search was repeated with twice the effort and another seed. Of their 60 forms, 49 kept their energy within 0.05 eV. Seven came out lower, by up to 0.4 eV (about 30% of r²SCAN's gap), and four higher, by up to 0.75. Forms in five compositions were relaxed again in cells eight times as large, in r²SCAN at the lower cutoff and with no new search. Some bare vacancies then gave their electrons to the band, and fell by 0.4 to 1.5 eV (30% of r²SCAN's gap or more), so the small cell can hold forms that a film wouldn't. They were all three neutral ones whose filled level lay within 0.3 eV of the conduction edge, three of 13 from there to 0.7, and seven of nine at +1 within 0.6, but none of 13 deeper forms. With electrons kept at the defect, 39 levels moved by 0.05 eV (root mean square; 4% of that gap), and 81 formation energies by 0.06, but 20 others, in which more than five atoms move over 0.5 Å, by 0.18 (15%). Those tests were made before the hydroxyl was searched at −1. With about twice the starts its energy stayed within 0.05 eV at 17 of 24 sites, fell at six, by up to 0.3 eV (about 25% of r²SCAN's gap), and rose at one, by 0.4. A site then also starts from the whole cell's other minima, which lowered about one in eight, by a median of 0.3 eV and up to 1.2. Others may be missed by as much. In cells eight times as large, 20 forms with two electrons trapped beside one H were relaxed again too. Five of the nine whose filled level lay over r²SCAN's conduction edge or within 0.3 eV of it gave them to the band, but none of 11 deeper ones. With their electrons kept, their levels moved by 0.05 eV (root mean square; 3% of r²SCAN's gap). With the hydroxyl, 13 r²SCAN levels differed in VASP by 0.02 eV (2% of the gap), and 11 lay on average 0.57 eV over the RPA's, HSE06's 0.36 over, DD-PBE0's 0.04 under and HISS's 0.06 over (19, 12, 1 and 2% of G₀W₀'s gap). The correction for images puts its whole charge at the H, which by a model of two point charges lowers its level by about 0.02 eV.", "lab_check": "Nothing that this method gives for defects in this film has been checked against measurements. Against six measured amorphous oxides with Sn or Mg, HSE06's gaps were on average 31% too narrow, and HISS's and DD-PBE0's 12 and 15% off (root mean squares). What follows is of the same method in oxides of In, Ga and Zn alone. We found no measured thermodynamic level or formation energy of this defect in an amorphous film, so those and their trends with composition are unchecked. r²SCAN and HSE06 make H a shallow donor in crystalline ZnO, In₂O₃ and β-Ga₂O₃, as H or muonium is observed to be, while DD-PBE0 and HISS put its (+1/−1) level 0.3 eV under β-Ga₂O₃'s conduction edge. In dense amorphous InGaZnO₄ each method makes the lowest H⁺ stabler than the lowest H⁻ up to the conduction edge, in all eight cells, and in HSE06 no neutral atom was stable at any of 58 sites, as measured carriers and muons imply. A hydroxyl beside two trapped electrons, which was searched after that check, is stabler than the cell's lowest H⁺ at the edge in one of them in DD-PBE0 and HISS, and in none in r²SCAN or HSE06. With no bar set, H⁻'s filled level there (at the 50 or so sites where it stood out from the valence band) was on average 27% shallower in HSE06 than a measured state that grows with H but may be OH's, and 3 to 6% deeper in HISS and DD-PBE0. Five of hydrogen's harmonic wavenumbers in crystalline ZnO and In₂O₃ were 5.3% from measured ones in r²SCAN (root mean square, with the stretches' anharmonicity taken out), which just misses our bar of 5%. HSE06's gap of amorphous InGaZnO₄ is 21% under measured ones, and DD-PBE0's and HISS's are 8 to 9% over.", "cell": {"atoms": "In40 Sn10 Zn10 O90", "side_Å": 12.41, "film's_density_g/cm³": 6.72}, "site": "cell 3, site 74, an O that was chosen at random, apart from its cell's others", "cell's_gap_eV": {"r²SCAN": 0.91, "HSE06": 1.93, "DD-PBE0": 2.6, "HISS": 2.84, "HSE06, relaxed": 2.03}, "calculated_static_permittivity_in_the_correction": 15.4, "charges": [{"charge": "+1", "starting_structures": "56, of which 9 went to another place or bonding", "hydrogen_is": "a hydroxyl", "hydrogen": [{"nearest_O_Å": 0.986, "next_O_Å": 1.77, "between_those_O_Å": 2.74, "nearest_O's_metals": "In at 2.15 Å (6 O), In at 2.29 Å (7 O), In at 2.32 Å (5 O)", "Bader_charge_e": 0.6}], "from_the_chosen_site_Å": 2.0, "film's_change": {"furthest_move": "In by 0.74 Å", "move_over_0.5_Å": "2 In", "bonds_broken": "4 In–O and 2 Zn–O", "bonds_made": "3 In–O"}, "atoms_within_3.5_Å_xyz": "H 0.00 0.00 0.00; O 0.86 -0.44 0.18; O -1.56 0.59 -0.60; O -1.36 -0.90 1.82; In 0.88 -2.00 -1.30; In -0.28 2.36 -0.96; Sn -2.47 -1.03 0.17; O 0.09 2.42 1.19; O -1.25 -2.40 -0.82; O 1.48 1.48 -1.95; In 0.95 -1.75 2.06; In -0.96 1.08 2.49; In 2.78 0.55 -0.67; O 0.92 0.06 3.22", "H's_wavenumbers_cm⁻¹": [3275, 1073, 961], "formation_energy_eV": {"r²SCAN": -1.58, "HSE06": -1.67, "DD-PBE0": -1.38, "HISS": -1.6, "HSE06, relaxed": -1.62}, "of_which_the_images'_correction_in_r²SCAN_eV": 0.1, "to_add_for_a_free_energy_eV": {"for its H, against 0.05 bar of H₂": {"100 °C": 0.45}}}, {"charge": "0", "searched_without": "any start from the hydroxyl beside trapped electrons, which with one electron may be a form too, and the lowest", "starting_structures": "2, of which 2 gave electrons to the conduction band", "no_form": "r²SCAN found none here, and the hybrids weren't tried."}, {"charge": "−1", "searched_as": "H⁻ on metal", "starting_structures": "45, of which 3 went to another place or bonding and 23 gave electrons to the conduction band", "hydrogen_is": "H on metal", "hydrogen": [{"nearest_O_Å": 2.319, "its_metals": "In at 1.72 Å (4 O)", "Bader_charge_e": -0.33}], "from_the_chosen_site_Å": 2.33, "film's_change": {"furthest_move": "O by 0.96 Å", "move_over_0.5_Å": "2 O and 1 In", "bonds_broken": "3 In–O and 1 Zn–O", "bonds_made": "3 In–O"}, "atoms_within_3.5_Å_xyz": "H 0.00 0.00 0.00; In 0.62 -0.72 -1.43; O 1.67 -0.39 1.56; O -1.68 1.62 -1.08; O 0.92 2.44 0.22; In -1.17 2.23 0.80; In -0.01 -1.54 2.16; O -0.95 -2.19 -1.22; O -1.63 -0.12 2.23; O 1.47 1.47 -2.19; In 1.71 1.67 2.08; O 1.62 -3.00 -0.27", "H's_wavenumbers_cm⁻¹": [1716, 643, 578], "highest_filled_Kohn–Sham_level_with_over_8%_on_H,_where_near_or_over_the_valence_edge_eV": {"r²SCAN": -0.59, "HSE06": -1.39, "DD-PBE0": -2.05, "HISS": -2.18, "HSE06, relaxed": -1.51}, "formation_energy_eV": {"r²SCAN": 1.97, "HSE06": 1.56, "DD-PBE0": 1.26, "HISS": 0.81, "HSE06, relaxed": 1.49}, "of_which_the_images'_correction_in_r²SCAN_eV": 0.1, "to_add_for_a_free_energy_eV": {"for its H, against 0.05 bar of H₂": {"100 °C": 0.29}}}, {"charge": "−1", "searched_as": "a hydroxyl beside two trapped electrons", "starting_structures": "114, of which 93 gave electrons to the conduction band, 3 went to another place or bonding and 4 trapped their charge elsewhere in the film", "hydrogen_is": "a hydroxyl", "hydrogen": [{"nearest_O_Å": 0.968, "next_O_Å": 2.46, "between_those_O_Å": 3.12, "nearest_O's_metals": "In at 2.23 Å (5 O), In at 2.24 Å (7 O), In at 2.57 Å (6 O)", "Bader_charge_e": 0.55}], "trapped_electrons": {"of_the_highest_filled_level": "Sn with 3 O has 26% (and gains 0.98 e), In with 5 O has 5% (and gains 0.13 e)", "closest_of_those_metals": "Sn–In at 2.84 Å, against 3.09 in the perfect film"}, "from_the_chosen_site_Å": 2.26, "film's_change": {"furthest_move": "O by 1.29 Å", "move_over_0.5_Å": "9 O, 1 Sn and 5 In", "bonds_broken": "7 In–O and 2 Sn–O", "bonds_made": "10 In–O and 1 Sn–O"}, "atoms_within_3.5_Å_xyz": "H 0.00 0.00 0.00; O -0.02 -0.68 -0.69; O 0.05 -0.44 2.42; In -1.97 -1.67 -0.24; In -0.45 0.35 -2.63; In 1.87 0.44 1.91; O -1.26 1.96 -1.40; O 1.98 2.05 0.43; O -1.22 2.23 1.50; O 1.76 0.58 -2.40; Sn -0.22 -2.39 1.88; O 2.97 -0.60 0.35; In 2.32 -1.27 -1.58; In 0.03 3.11 0.17; O -3.17 0.07 0.71; O -2.56 -0.59 -1.97", "H's_wavenumbers_cm⁻¹": [3706, 792, 674], "trapped_electrons'_Kohn–Sham_level_eV": {"r²SCAN": -0.25, "HSE06": -0.86, "DD-PBE0": -1.51, "HISS": -1.48, "HSE06, relaxed": -0.94}, "formation_energy_eV": {"r²SCAN": 0.82, "HSE06": 0.54, "DD-PBE0": 0.24, "HISS": 0.07, "HSE06, relaxed": 0.48}, "of_which_the_images'_correction_in_r²SCAN_eV": 0.04, "relaxed_at_+1,_in_r²SCAN_at_the_lower_cutoff": {"over_the_form_given_at_+1_eV": 1.14, "film's_furthest_atom_from_its_first_place_Å": 0.99}}], "level_(+1/−1)_from_the_conduction_edge_eV": {"r²SCAN": 1.2, "HSE06": 1.11, "DD-PBE0": 0.81, "HISS": 0.83, "HSE06, relaxed": 1.05}, "that_level_with_each_form_at_−1_eV": {"searched as H⁻ on metal": {"r²SCAN": 1.78, "HSE06": 1.61, "DD-PBE0": 1.32, "HISS": 1.2, "HSE06, relaxed": 1.55}, "searched as a hydroxyl beside two trapped electrons": {"r²SCAN": 1.2, "HSE06": 1.11, "DD-PBE0": 0.81, "HISS": 0.83, "HSE06, relaxed": 1.05}}, "stable_charge_at_the_conduction_edge,_before_any_hop": {"r²SCAN": "+1", "HSE06": "+1", "DD-PBE0": "+1", "HISS": "+1", "HSE06, relaxed": "+1"}, "those_methods_agree_on_it": true, "notes": ["In the first form at −1, r²SCAN's search found a way under 0.2 eV high on which it gives electrons to the conduction band.", "In the second form at −1, in r²SCAN, the highest filled level lies over the conduction edge or within 0.3 eV of it, so in a larger cell the band may take its electrons.", "In the second form at −1, the film doesn't go back once the defect is undone, but in r²SCAN stays 0.54 eV over where it began."], "note_on_the_runs": "A run of rough relaxations has up to four, with the time of all and the steps of the longest.", "run_times": ["rough r²SCAN relaxations of a search, in our DFT code, 65 runs (150 to 151 atoms): 77 to 2,261 s each on 4 vCPUs (AMD EPYC, Intel Xeon).", "relaxations with a learned potential, and not DFT, 2 runs (151 atoms): 7 s each on one shared H100.", "r²SCAN relaxation and single point, in our DFT code, 7 runs (150 to 151 atoms): 329 to 640 s each on 8 vCPUs (Intel Xeon).", "single points in HSE06, DD-PBE0, HISS, with the search for lower states, in our DFT code, 4 runs (150 to 151 atoms): 41 to 72 s each on one H100.", "HSE06 relaxation and single point, in our DFT code, 4 runs (150 to 151 atoms): 22 to 39 s each on one H100.", "r²SCAN force constants by finite differences, in our DFT code, 3 runs (151 atoms): 435 to 716 s each on 8 vCPUs (Intel Xeon).", "the molecule H₂ in each method, in our DFT code (2 atoms): 56 s on one H200.", "single points in r²SCAN, HSE06, DD-PBE0, HISS, with the search for lower states, in our DFT code (150 atoms): 98 s on one H100.", "single points in HSE06, with the search for lower states, in our DFT code (150 atoms): 40 s on one H100."]}